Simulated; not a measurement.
{"formula": "ZrMnAs", "space_group": "I4/mmm", "property": "magnetocrystalline anisotropy and orbital moments", "method": {"name": "r²SCAN with spin–orbit coupling, in the projected form, by second variation, summed by tetrahedra, without the spins' canting", "program": "dft", "known_error": "On 20 ferromagnetic metals in our tests, given their measured structures and orders, it had the measured easy direction for 16 and the anisotropy constant within a factor of two for 10, but another order can reverse its sign. r²SCAN has no unique form for spins that can tilt. On 60 random magnets with small cells, in the DFT code but with smearing, older PAW data and coarser k-meshes, the spin–orbit part in its multicollinear form, which we trust less, differed from the projected form's by a median of 21%, and had the other sign for 6."}, "notes": ["These values belong to the calculated collinear order, which may well not be the real one, and another order would have others.", "In the calculated order, spins are opposed in all of the Mn–Mn pairs at 2.71 Å and in none at 3.83 Å. The real crystal's pattern can be another.", "The anisotropy is for 0 K, and includes the dipolar energy. We haven't tested the orbital moments against measurements.", "The remaining notes are on the crystal's structure and ground state.", "r²SCAN can give a metal moments that are too large, or that the real one lacks, and can choose the wrong order.", "r²SCAN's large moments on Mn made several metals' volumes over 5% too large in our tests."], "caution": "The crystal's structure or ground state is in some doubt; see the notes after the results.", "values": {"anisotropy_constant_MJ_per_m3": 0.0041, "anisotropy_energy_meV_per_magnetic_atom": 0.0013, "easy_axis": "c", "direction_is_clear_of_the_k_point_error": false, "orbital_moments_μB": {"spins along c": {"Mn": 0.014}, "spins along a": {"Mn": 0.029}}}, "structure": {"cell": {"a": 3.831, "c": 13.902}, "sites": [["Zr", "4e", 0, 0, 0.1704], ["Mn", "4c", 0, 0.5, 0], ["As", "4e", 0, 0, 0.3695]], "relaxed_in": "r²SCAN", "starting_structure": "a calculated one from the Alexandria database"}, "ground_state": {"method": "r²SCAN", "program": "dft", "energy_above_hull_meV_per_atom": 30, "magnetic_order": "antiferromagnetic"}, "notes_on_the_results": {"notes": ["Spin–orbit coupling is added to the collinear state by second variation. In r²SCAN the spin moments within atomic spheres are Mn ±3.51 μB.", "The easy axis comes out as c. Spins at right angles to it, along a, cost 0.0013 meV per magnetic atom more, so K = 0.0041 MJ/m³, to within about 0.0328 from the k-points and how they are summed. K is too near its error, so which direction is easier isn't settled.", "In meV per magnetic atom, the energy along a less that along c is made of −0.074 from spin–orbit coupling in second variation with smearing, +0.007 from removing the smearing and +0.068 from the dipolar fields between the atoms (without a sample's shape). Half the change in each element's spin–orbit energy is Zr +0.050, Mn −0.056, As −0.070. That splits what two elements cause together equally between them, and would add up to the first part if second order were exact.", "Orbital moments are means over a site's atoms, projected on orthogonalised (Löwdin) atomic orbitals, in second variation, and positive where parallel to the atom's spin.", "The dipolar part is summed over the spin density of the run without spin–orbit coupling. It leaves out each atom's field on itself, taking an atom to be all the points that lie nearest to it. With touching spheres as the atoms, it would be +0.067 meV per magnetic atom, in place of +0.068.", "In its projected form, r²SCAN sees the spin density only along the direction that is being tested, so a tilt of the spins away from that direction has no exchange field. Symmetry lets the spins cant when they lie along some of these directions. The projected form leaves out the energy of that canting, which can exceed the whole anisotropy, and reverse its sign.", "The finest k-mesh has 1,600 points. The directions' energies are summed on it by tetrahedra, which have no smearing but converge more slowly with the k-mesh. The density, the spin and orbital moments and the elements' shares have a Gaussian smearing of 0.1 eV. The PAW data and the cutoff, of 528 eV, are the defaults of the DFT code.", "The remaining notes are on the crystal's structure and ground state.", "Another structure of this formula, one built by analogy with a form of ZrNiAs, in space group Pnma, lies 9 meV per atom below the crystal."]}, "run_times": {"this_property": ["r²SCAN single point (12 atoms, 200 k-points, spin-polarised): 34 s on 4 vCPUs (Intel Xeon).", "NumPy and SciPy, dipolar sum over the spin density: 9 s on 4 vCPUs (Intel Xeon).", "r²SCAN single point with force-theorem magnetic anisotropy, continued from the converged state (12 atoms, 200 k-points, 1,600-point k-mesh for the non-self-consistent bands, spin-polarised): 5.7 min on 4 vCPUs (Intel Xeon).", "Together these used 26 vCPU-minutes."]}}